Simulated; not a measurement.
{"formula": "Hf3SiO8", "space_group": "I-42m", "property": "dielectric response", "method": {"name": "r²SCAN perturbation theory, at 0 K", "program": "our DFT code", "known_error": "In our tests against measurements, in r²SCAN, electronic permittivities under 5, in transition metals' compounds, were typically 10% off (4 crystals), and static ones under 20 were 4% off (85, mostly measured at room temperature)."}, "notes": ["The indices and the reflectance, at normal incidence, hold well below the gap and above the vibrations, and the polarisability is by Clausius and Mossotti's relation. A single permittivity is a mean over directions, and the single index and the reflectance follow from the mean electronic permittivity. The principal indices are listed lowest first, and the birefringence is their spread.", "Tensors have x along a and y in the plane of a and b, and a Born tensor is that of the atom at its site's listed position, with a row for each direction of the field. An element's sites are numbered in the structure's order.", "The listed frequencies are harmonic, at Γ and transverse, with each degenerate set given once. Stability away from Γ wasn't calculated.", "The values leave out spin–orbit coupling.", "The remaining notes are on the crystal's structure and ground state.", "The gap in r²SCAN is typically 20 to 30% too narrow, by our tests."], "caution": "Some of these results are doubtful; see the notes after them.", "values": {"static_permittivity": 19.8, "electronic_permittivity": 4.35, "ionic_permittivity": 15.4, "refractive_index": 2.09, "principal_refractive_indices": [2.045, 2.107, 2.107], "birefringence": 0.061, "reflectance_below_the_gap": 0.124, "electronic_polarisability_Å3_per_formula_unit": 16.0, "static_permittivity_tensor": [[22.2, 0, 0], [0, 22.2, 0], [0, 0, 14.9]], "electronic_permittivity_tensor": [[4.44, 0, 0], [0, 4.44, 0], [0, 0, 4.18]], "born_charges_e": [{"site": "Hf1", "mean": 5.15, "tensor": [[4.75, 0, 0], [0, 4.75, 0], [0, 0, 5.95]]}, {"site": "Hf2", "mean": 5.18, "tensor": [[5.61, -0.09, 0], [0.09, 5.61, 0], [0, 0, 4.31]]}, {"site": "Si", "mean": 3.75, "tensor": [[3.91, 0, 0], [0, 3.91, 0], [0, 0, 3.45]]}, {"site": "O1", "mean": -2.55, "tensor": [[-2.65, 0.82, -0.54], [0.82, -2.65, -0.54], [-0.44, -0.44, -2.37]]}, {"site": "O2", "mean": -2.26, "tensor": [[-2.32, -0.42, 0.13], [-0.42, -2.32, 0.13], [0.14, 0.14, -2.14]]}], "infrared_active_frequencies_cm-1": [109, 199, 212, 217, 243, 301, 340, 369, 510, 523, 563, 586, 605, 822, 856], "permittivity_that_each_adds": [3.84, 0.4, 0.82, 4.94, 1.74, 0.12, 0.22, 0.71, 0.03, 0.1, 0.66, 0.07, 1.45, 0.08, 0.23], "other_optical_frequencies_cm-1": [88, 200, 364, 395, 406, 626, 690, 736, 816], "highest_polar_longitudinal_frequency_cm-1": 929}, "structure": {"cell": {"a": 4.934, "c": 10.405}, "sites": [["Hf", "2a", 0, 0, 0], ["Hf", "4d", 0, 0.5, 0.25], ["Si", "2b", 0, 0, 0.5], ["O", "8i", 0.19, 0.19, 0.1614], ["O", "8i", 0.2026, 0.2026, 0.4162]], "relaxed_in": "r²SCAN", "starting_structure": "an ordered model of a disordered alloy, made by putting other elements into a structure from the Materials Project or the Crystallography Open Database and relaxing it with the learned potential PET-OMat"}, "ground_state": {"method": "r²SCAN", "program": "our DFT code", "energy_above_hull_meV_per_atom": 58, "magnetic_order": "none"}, "repeats": [{"of": "the dielectric response", "report": ["VASP calculated the response to a field from finite fields, and the vibrations at Γ from displacements in r²SCAN, for the crystal as our DFT code relaxed it.", "Electronic permittivity ε∞, with the ions held: 4.39 in the plane of a and b and 4.14 along c, with a mean of 4.31. Well below the gap and above the vibrations, the mean gives a refractive index of 2.075, and the birefringence is 0.060, with the lower index for a field along c.", "Born charges in e, as means over directions: Hf1 +5.14 (principal values +4.74, +4.74 and +5.93), Hf2 +5.18 (principal values +4.32, +5.62 and +5.62), Si +3.73, O1 −2.56 (principal values −3.47, −2.84 and −1.37), O2 −2.25 (principal values −2.77, −2.08 and −1.90).", "Static permittivity, with the ions free and the cell held: 21.8 in the plane of a and b and 14.7 along c, with a mean of 19.4. Of the 15.1 that the ions add to the mean, 4.77 comes from the vibration at 218 cm⁻¹ (kinetic energy 51% O and 47% Hf), 3.79 from that at 109 cm⁻¹ (75% Hf and 23% O) and 1.68 from that at 243 cm⁻¹ (51% O and 40% Hf). The polar vibrations' mean frequency, weighted by what each adds and taken over inverse squares, is 175 cm⁻¹.", "Optical vibrations at Γ, without the longitudinal shift, run from 86 to 859 cm⁻¹, and number 33. The lowest one's kinetic energy is 93% Hf, and the highest one's 65% O and 34% Si. With the field that a long polar wave brings, the highest frequency in any direction is 931 cm⁻¹, and that vibration's kinetic energy is 60% O and 38% Si.", "VASP's response to a field is on a fixed k-mesh, and unlike our DFT code's has no test of its own error. We set its finite fields up to 2.5 times as strong as those from which VASP warns of tunnelling."]}], "notes_on_the_results": {"notes": ["Of the 15.4 that the ions add to the mean permittivity, 4.94 comes from the vibration at 217 cm⁻¹ (kinetic energy 52% O and 46% Hf), 3.84 from that at 109 cm⁻¹ (75% Hf and 22% O) and 1.74 from that at 243 cm⁻¹ (52% O and 40% Hf). The polar vibrations' mean frequency, weighted by what each adds and taken over inverse squares, is 176 cm⁻¹.", "The lowest optical vibration's kinetic energy is 93% Hf, and the highest one's 65% O and 35% Si.", "In this method a strain lowers the structure's energy, so it is mechanically unstable, and these values are for it undistorted."]}, "run_times": {"this_property": ["Our DFT code, r²SCAN DFPT Γ-point phonons, permittivity and Born charges with their ground state (12 atoms, 75 k-points, 75-point k-mesh for the density and further k-points of its own for the field's response): 17 s on 16 vCPUs (AMD EPYC)."]}}